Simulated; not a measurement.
{"material": "rutile TiO₂ with 1 In for Ti and 1 F for O in 8 formula units, in the lowest arrangement found, stress-free", "wanted": "its energy against competing phases", "series": ["rutile TiO₂ with 1 M for Ti and 1 F for O in 8 formula units, in the lowest arrangement found, stress-free: M changes", "rutile TiO₂ with 1 In for Ti in 8 formula units, made neutral, in the lowest arrangement found, stress-free: what makes it neutral changes", "rutile TiO₂ with n times 1 In for Ti and 1 F for O, in the lowest arrangement found, stress-free: the share changes"], "method": "Plane-wave PAW DFT in VASP 6.6.1 (a patched build, r10), at 0 K and without spin, in a neutral periodic cell, Ti₇InO₁₅F. It has a cutoff of 600 eV, mostly the GW potentials, a correction for Pulay stress, and 16 k-points, moved a quarter of a step off Γ. The learned potential PET-MAD relaxed all 5 distinct arrangements of the added and missing atoms. It then searched for distortions from 184 shaken starts, and PBEsol relaxed its lowest 5 minima and went on from the lowest. The arrangements had two searches, of which the second and longer favoured symmetric ones, and replaced the first only if PBEsol put it 3 meV per formula unit lower. Each functional relaxed the atoms and the lattice itself, and went on downhill wherever a vibration at Γ was unstable, alone or with a strain, whose stiffness was taken from the learned potential. So only distortions with this cell's period were tried. Each other phase has its own search and relaxations, in a cell and on a k-mesh of its own. The α-PbO₂-type cell had no test of its vibrations in DFT. HSE06's energies are for the r²SCAN+rVV10 structures, as PBEsol's on a fine k-mesh plus the hybrid's change from it on a coarse one.", "definitions": "A formula unit is that of the undoped host, TiO₂, with its share of any added or missing atoms. Energies have no zero-point or thermal part, and no surfaces. A cell's framework is the bonds of the cations on Ti's sites, up to 1.3 times each one's mean length. The cell counts as its phase while it keeps most of the ideal framework's bonds, gains few others, and keeps roughly its shape, so it may be tilted, distorted, or rebuilt around a dopant. Coordinations are Hoppe's effective ones.", "known_errors": ["Against measurements, where the first method is judged by marks that were set beforehand.", "The enthalpy from undoped rutile to anatase, brookite and α-PbO₂-type TiO₂, in r²SCAN+rVV10, PBEsol, the LDA and HSE06: 3 changes are off by 169%, 287%, 240% and 305% of their mean size (mark 50%); the sign is right in 0, 0, 0 and 0 of 3 (mark 100%). That misses.", "Every method here puts undoped anatase, brookite and α-PbO₂-type TiO₂ below rutile, though all three are measured to lie above it.", "In four cases, finer k-meshes moved these energies by up to 1.5 meV per formula unit (6% of that difference), and HSE06's by up to 4 meV (1% of that one).", "A doped cell is one arrangement, and not an average over them. So the arrangement, and the cell's shape, can decide the sign of a change, and of a trend with the share.", "The learned potential slightly favours polar forms. Of the first 135 cells that were searched again from another seed, two ended lower, by 1 and 4 meV per formula unit. "], "the anatase phase's energy over the rutile one's, in meV per formula unit": {"r²SCAN+rVV10": 37.3, "PBEsol": -24.6, "LDA": 7.8, "HSE06": -55.8, "methods_agree_on_the_sign": "no"}, "the α-PbO₂-type phase's energy over the rutile one's, in meV per formula unit": {"r²SCAN+rVV10": -19.9, "PBEsol": -12.9, "LDA": -21.6, "HSE06": 0.9, "methods_agree_on_the_sign": "too close to tell"}, "changes": {"from": "rutile TiO₂, stress-free", "the anatase phase's energy over the rutile one's, in meV per formula unit": {"r²SCAN+rVV10": 41.6, "PBEsol": 38.2, "LDA": 42.4, "HSE06": 35.5, "methods_agree_on_the_sign": "yes"}, "the α-PbO₂-type phase's energy over the rutile one's, in meV per formula unit": {"r²SCAN+rVV10": 6.7, "PBEsol": 9.5, "LDA": 6.9, "HSE06": 7.1, "methods_agree_on_the_sign": "yes"}}, "each_phase_in_r²SCAN+rVV10": {"rutile": {"space_group": "Cm", "a_b_c_A": [4.635, 4.635, 3.003], "volume_per_formula_unit_A3": 32.25, "mean_bond_A_and_coordination": {"Ti": [1.943, 5.7], "In": [2.124, 6.0]}, "framework's_bonds": {"ideal": 48, "lost": 0, "new": 0}, "largest_shift_from_an_ideal_site_A": 0.2, "HSE06_gap_eV": 3.67}, "anatase": {"space_group": "Cmm2", "a_b_c_A": [3.782, 3.797, 9.919], "volume_per_formula_unit_A3": 35.61, "mean_bond_A_and_coordination": {"Ti": [1.936, 5.8], "In": [2.14, 5.6]}, "framework's_bonds": {"ideal": 48, "lost": 1, "new": 0}, "largest_shift_from_an_ideal_site_A": 0.53, "HSE06_gap_eV": 3.65}, "α-PbO₂-type": {"space_group": "P1", "a_b_c_A": [4.592, 5.566, 4.945], "volume_per_formula_unit_A3": 31.6, "mean_bond_A_and_coordination": {"Ti": [1.934, 5.4], "In": [2.115, 5.8]}, "framework's_bonds": {"ideal": 48, "lost": 0, "new": 0}, "largest_shift_from_an_ideal_site_A": 0.21, "HSE06_gap_eV": 4.3}}, "run_times": ["a search with the learned potential PET-MAD, 4 runs (24 atoms): 85 to 241 s each on 16 vCPUs (AMD EPYC).", "a search with the learned potential PET-MAD, 3 runs (24 atoms): 127 to 156 s each on 32 vCPUs (AMD EPYC).", "PBEsol relaxation in VASP, 21 runs (24 atoms): 83 to 1,035 s each on 16 vCPUs (AMD EPYC, Intel Xeon).", "PBEsol forces on displaced atoms in VASP, 10 runs (24 atoms): 755 to 1,476 s each on 16 vCPUs (AMD EPYC, Intel Xeon).", "r²SCAN+rVV10 relaxation in VASP, 5 runs (24 atoms): 285 to 1,626 s each on 16 vCPUs (AMD EPYC, Intel Xeon).", "PBEsol permittivity and Born charges by perturbation theory in VASP, 3 runs (24 atoms): 700 to 1,624 s each on 16 vCPUs (Intel Xeon).", "r²SCAN+rVV10 forces on displaced atoms in VASP, 11 runs (24 atoms): 531 to 1,413 s each on 16 vCPUs (AMD EPYC, Intel Xeon).", "r²SCAN+rVV10 relaxation under constant forces in VASP, 4 runs (24 atoms): 1,383 to 2,178 s each on 16 vCPUs (AMD EPYC).", "r²SCAN+rVV10 levels on a fine mesh in VASP (24 atoms): 550 s on 16 vCPUs (AMD EPYC).", "PBEsol relaxation under constant forces in VASP, 2 runs (24 atoms): 474 to 952 s each on 16 vCPUs (AMD EPYC, Intel Xeon).", "PBEsol levels on a fine mesh in VASP, 4 runs (24 atoms): 217 to 343 s each on 16 vCPUs (Intel Xeon).", "LDA relaxation in VASP, 3 runs (24 atoms): 104 to 446 s each on 16 vCPUs (AMD EPYC, Intel Xeon).", "LDA forces on displaced atoms in VASP, 5 runs (24 atoms): 152 to 915 s each on 16 vCPUs (AMD EPYC, Intel Xeon).", "LDA permittivity and Born charges by perturbation theory in VASP (24 atoms): 1,239 s on 16 vCPUs (AMD EPYC).", "LDA relaxation under constant forces in VASP, 2 runs (24 atoms): 465 to 651 s each on 16 vCPUs (AMD EPYC, Intel Xeon).", "LDA levels on a fine mesh in VASP (24 atoms): 247 s on 16 vCPUs (AMD EPYC).", "HSE06 single point in VASP, 3 runs (24 atoms): 583 to 913 s each on 32 vCPUs (AMD EPYC, Intel Xeon).", "dielectric-dependent hybrid single point in VASP (24 atoms): 662 s on 32 vCPUs (AMD EPYC)."]}